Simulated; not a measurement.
{"formula": "CaLaNiCu", "space_group": "Amm2", "property": "electric field gradients and quadrupole couplings", "method": {"name": "r²SCAN", "program": "our DFT code", "known_error": "In our tests on 74 crystals, 83 quadrupole couplings of various elements lay typically 10% from the measured ones, and within 25% four times in five, though small ones can be far off."}, "notes": ["The gradients are for atoms at rest. Vzz is the tensor's principal value of largest size. A coupling is the size of eQVzz/h, for the isotope's tabulated quadrupole moment Q (Stone, IAEA, INDC(NDS)-0833, 2021).", "The gradient at Ni is less sure than the known error says. In our repeats of gradients over 0.3 × 10²¹ V/m² that passed our other checks, our DFT code's and VASP's sizes differed by over a quarter at 17 of 48 sites of Ni and 12 of 44 of Ir, against 4% of all others."], "caution": "Some of these results are doubtful; see the notes after them.", "values": {"sites": {"Ca": {"Vzz_1e21_V_per_m2": -0.37, "asymmetry": 0.07, "isotope": "43Ca", "quadrupole_coupling_size_MHz": 0.368, "highest_NQR_line_MHz": 0.079}, "La": {"Vzz_1e21_V_per_m2": -4.17, "asymmetry": 0.46, "isotope": "139La", "quadrupole_coupling_size_MHz": 20.8, "highest_NQR_line_MHz": 4.36}, "Ni": {"Vzz_1e21_V_per_m2": 4.27, "asymmetry": 0.68, "isotope": "61Ni", "quadrupole_coupling_size_MHz": 16.7, "highest_NQR_line_MHz": 8.99}, "Cu": {"Vzz_1e21_V_per_m2": -3.45, "asymmetry": 0.85, "Vzz_axis": "along a", "isotope": "63Cu", "quadrupole_coupling_size_MHz": 18.4, "highest_NQR_line_MHz": 10.2}}}, "structure": {"cell": {"a": 4.125, "b": 4.011, "c": 11.233}, "sites": [["Ca", "2a", 0, 0, 0], ["La", "2b", 0.5, 0, 0.2758], ["Ni", "2a", 0, 0, 0.7078], ["Cu", "2b", 0.5, 0, 0.5785]], "relaxed_in": "r²SCAN", "starting_structure": "a calculated one from the Alexandria database"}, "ground_state": {"method": "r²SCAN", "program": "our DFT code", "energy_above_hull_meV_per_atom": 29, "magnetic_order": "none"}, "notes_on_the_results": {"notes": ["By Löwdin's projections, Cu's d orbitals hold 9.74 electrons, and dxy + dx²−y² − (dxz + dyz)/2 − dz² is −0.01, with z along the axis of Vzz. These counts move charge from anions to cations, so they compare only between sites with like neighbours, and to about 0.03 electron. A positive imbalance makes Vzz more positive, but uneven p orbitals, which aren't counted, often outweigh it.", "At Ca, La and Ni, a coarser mesh of k-points may change the gradient by up to a quarter, or by 0.04 × 10²¹ V/m² where it is small.", "Where the asymmetry is near 1, Vzz's sign and axis say little."]}, "run_times": {"this_property": ["Our DFT code, r²SCAN single point with electric field gradients, 2 runs (4 atoms): 25 s (4,200 k-points) and 77 s (11,172 k-points) on 16 vCPUs (AMD EPYC).", "Our DFT code, r²SCAN single point (4 atoms, 2,304 k-points): 81 s on 4 vCPUs (AMD EPYC).", "Together these used 33 vCPU-minutes."]}}